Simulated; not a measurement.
{"formula": "Cs2PuBr2Cl4", "space_group": "I4/mmm", "property": "magnetic ground state among collinear orders", "method": {"name": "r²SCAN+rVV10", "program": "dft", "known_error": "On compounds of Ce, Yb and the actinides in our tests, it told rightly whether a magnet has a net moment or is an antiferromagnet in 29 of 41, and gave moments to 30 of 43 that have no magnetic order."}, "notes": ["The moments are spins alone, and a site's is that within a sphere whose radius is about 0.4 of its atom's shortest bond.", "The values with spin–orbit coupling rest on a further run, with no atom moved and the spins started along c. All the others leave it out. A small change in an actinide's spin doesn't show that the coupling matters little.", "A partly filled 5f shell has several states in r²SCAN, and a calculation can end in one that is up to 0.1 eV per atom above the lowest, with another gap and another ranking of the magnetic orders.", "The moments on plutonium are the spins alone, without the orbital moment, which opposes the spin and is usually as large or larger. The real moments on plutonium, and their order, may be quite different, or they may vanish.", "r²SCAN puts the filled 5f levels of plutonium too high and the empty ones too low, so the real gap may be much wider than r²SCAN's, as it was by 1.5 to 2 eV in our tests of three dioxides.", "With spin–orbit coupling a gap in r²SCAN+rVV10 is usually too narrow, so it needn't be nearer the real one than the gap without."], "caution": "Some of these results are doubtful; see the notes after them.", "values": {"magnetic_order": "antiferromagnetic", "kind_of_order_is_decided_in_this_method": true, "net_moment_μB_per_formula_unit": 0.0, "site_moments_μB": {"Pu": [4.07, -4.07], "Br": [0.06, -0.06], "Cl": [0.06, -0.06]}, "with_spin_orbit": {"sizes_of_spin_moments_μB": {"Pu": 3.87}}, "without_it_on_the_same_k_points": {"sizes_of_spin_moments_μB": {"Pu": 4.07}}, "list_of_orders": [{"order": "the ground state's order (spins opposed in all of the Pu–Pu pairs at 7.50 Å)", "energy_meV_per_magnetic_atom": -3.1}, {"order": "spins opposed in half of the Pu–Pu pairs at 7.50 Å", "energy_meV_per_magnetic_atom": -1.7}, {"order": "parallel spins", "energy_meV_per_magnetic_atom": 0}]}, "structure": {"cell": {"a": 7.557, "c": 10.524}, "sites": [["Cs", "4d", 0, 0.5, 0.25], ["Pu", "2a", 0, 0, 0], ["Br", "4e", 0, 0, 0.2607], ["Cl", "8h", 0.242, 0.242, 0]], "relaxed_in": "r²SCAN+rVV10", "starting_structure": "a calculated one from the Alexandria database"}, "ground_state": {"method": "r²SCAN+rVV10", "program": "dft", "energy_above_hull_meV_per_atom": 28}, "notes_on_the_results": {"notes": ["By their coarse meshes of k-points, the list's energies can be several meV off.", "Spins are opposed in all of the Pu–Pu pairs at 7.50 Å and in none at 7.56 Å. The spins form alternating (001) layers, 5.3 Å apart. With its spins parallel, the net moment is 4.00 μB per formula unit, which counts the spin outside the spheres too.", "This is the lowest state found from three collinear starts. The list's distances and energies, per Pu, are from rougher runs with fewer k-points, on the structure relaxed from parallel spins. With the full k-points, and relaxed only where that promised a gain, this state lies 3.1 meV per Pu below parallel spins. Relaxing this order promised next to no gain, so its structure is the one to which the parallel start relaxed."]}}